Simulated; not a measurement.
{"formula": "Ca4MgTe5", "space_group": "R-3m", "property": "large polarons", "method": {"name": "r²SCAN+rVV10, by Fröhlich's model and Feynman's solution of it, from the band masses, the Born charges and the vibrations at Γ, with the response to a field in r²SCAN", "program": "dft", "known_error": "In our tests on six simple semiconductors and halides, the electrons' coupling lay within 20% of the value that follows from measurements in five (listed by Devreese, arXiv:cond-mat/0004497) and was half of it in CuCl (whose measured phonon we took from memory), and holes, edges of d or f bands and compounds of Pb, Bi or Po weren't tested."}, "notes": ["Spin–orbit coupling is left out. Where an edge is made of the levels of Te, other than s levels, it can change that carrier's mass severalfold, and the other values change with the mass.", "Masses are in electron masses, at the polar phonons' energy from each band edge, and α is the Fröhlich coupling. The model leaves out short-range forces, which can trap a carrier whatever its α.", "Here k is in the reciprocal vectors of the cell that is given.", "The remaining notes are on the crystal's structure and ground state.", "The gap in r²SCAN+rVV10 is typically 20 to 30% too narrow, by our tests.", "With spin–orbit coupling a gap in r²SCAN+rVV10 is usually too narrow, so it needn't be nearer the real one than the gap without."], "values": {"electron_frohlich_coupling": 1.2, "electron_polaron_binding_meV": 35, "electron_polaron_mass_m_e": 0.5, "hole_frohlich_coupling": 1.28, "hole_polaron_binding_meV": 37, "hole_polaron_mass_m_e": 0.61, "mean_longitudinal_polar_phonon_meV": 28}, "structure": {"cell": {"a": 4.426, "c": 54.367}, "sites": [["Ca", "6c", 0, 0, 0.2008], ["Ca", "6c", 0, 0, 0.3978], ["Mg", "3a", 0, 0, 0], ["Te", "3b", 0, 0, 0.5], ["Te", "6c", 0, 0, 0.0985], ["Te", "6c", 0, 0, 0.3036]], "relaxed_in": "r²SCAN+rVV10", "starting_structure": "a calculated one from the Alexandria database"}, "ground_state": {"method": "r²SCAN+rVV10", "program": "dft", "energy_above_hull_meV_per_atom": 18, "magnetic_order": "none"}, "notes_on_the_results": {"notes": ["ε∞ is 6.22 and ε₀ is 12.9, and 1/ε∞ − 1/ε₀, as a mean over directions, is 0.0834. The longitudinal polar modes that screen most lie at about 28 meV.", "Electrons, at the zone-boundary point k = (0, 0.5, 1): the conductivity mass is 0.39, and α uses ⟨√m⟩² = 0.43. Summed over the polar modes, α is 1.20, and with a mean phonon of 28 meV the length √(ħ/2mω) is 17.6 Å. The polaron is bound by 34.7 meV, and its mass is 0.50. With the band's anisotropy, the coupling is taken to add to the polaron's mass as α = 1.38 would in a round band. By direction and band, the masses run from about 0.28 to 1.4 or more, so one mass stands for them only roughly.", "Holes, at Γ: the conductivity mass is 0.46, and α uses ⟨√m⟩² = 0.49. Summed over the polar modes, α is 1.28, and with a mean phonon of 28 meV the length √(ħ/2mω) is 16.6 Å. The polaron is bound by 36.9 meV, and its mass is 0.61. With the band's anisotropy, the coupling is taken to add to the polaron's mass as α = 1.50 would in a round band. By direction and band, the masses run from about 0.18 to 0.75 or more, so one mass stands for them only roughly."]}, "run_times": {"this_property": ["r²SCAN+rVV10 finite-difference Γ-point phonons with their ground state (10 atoms, 64 k-points): 39 s on 16 vCPUs (AMD EPYC).", "r²SCAN DFPT permittivity and Born charges with their ground state (10 atoms, 64 k-points, further k-points of its own for the field's response): 26 s on 16 vCPUs (AMD EPYC).", "r²SCAN+rVV10 single point with band energies, 2 runs (10 atoms, 25 k-points): 9 s (bands at 56 k-points) and 13 s (bands at 98 k-points) on 16 vCPUs (AMD EPYC).", "Together these used 23 vCPU-minutes."]}}